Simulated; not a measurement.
{"title": "On amorphous AlF₃, Si(CH₃)₄ hands one CH₃ to one Al atom, and leaves with one of the surface's halogen atoms", "sort": "barrier of a ligand exchange", "process": "A model of a step in thermal atomic layer etching. Materials and reagents are varied systematically, so this pair needn't be a known or workable etch.", "equation": "F* + Si(CH₃)₄ → CH₃* + SiF(CH₃)₃", "notation": "A star marks what is bound to the surface. Each gas is the one written molecule, though some would condense or form dimers, as those of Al and Ga do strongly.", "surface": "amorphous AlF₃. The reacting atom is one of the top Al atoms, chosen for its low coordination. It starts with 5 F as neighbours, of which 1 F is terminal. Only paths that hand the ligand to that atom were searched.", "series": [{"series": "On fluorides and fluorinated surfaces, Si(CH₃)₄ hands one CH₃ to a metal atom, and leaves with one of the surface's halogen atoms", "what_changes": "the surface", "here": "amorphous AlF₃"}, {"series": "On surfaces of AlF₃, Si(CH₃)₄ hands one CH₃ to a metal atom, and leaves with one of the surface's halogen atoms", "what_changes": "the face or the site", "here": "amorphous AlF₃"}, {"series": "On amorphous AlF₃, a reagent hands one CH₃ to one Al atom, and leaves with one of the surface's halogen atoms", "what_changes": "the reagent", "here": "Si(CH₃)₄"}, {"series": "On amorphous AlF₃, Si(CH₃)₃L hands one L to one Al atom, and leaves with one of the surface's halogen atoms", "what_changes": "the ligand L", "here": "CH₃"}, {"series": "On amorphous AlF₃, SiL₄ hands one L to one Al atom, and leaves with one of the surface's halogen atoms", "what_changes": "the ligand L", "here": "CH₃"}], "method": {"slab": "The slab is the lowest of 16 melts that were quenched within about 25 ps by the learned potential PET-MAD with D3(BJ). Both its sides were relaxed in r²SCAN+rVV10 before its lowest atoms were held. For this record DFT relaxed all but the 46 held atoms of the slab's 104 (Al₂₆F₇₈), in a periodic cell of 11.80 by 11.80 Å at 90° (1.39 nm²) that is 27.5 Å high.", "dft": "Plane-wave PAW DFT, with a cutoff of 570 eV (around which the plane waves fade out), the Γ point alone, Gaussian smearing of 0.02 eV and a dipole correction. Each gas is one molecule in a box, at the same cutoff. Structures were converged on r²SCAN+rVV10's own forces, to 0.03 eV/Å unless a doubt says otherwise, by our optimiser, in which a learned potential only chooses the next point. Each energy is then a single point with a search for lower electronic states, magnetic ones included. The values in HSE06-D3(BJ), rev-vdW-DF2, RPBE and ωB97M-V are such single points on r²SCAN+rVV10's structures, and not those methods' own minima or saddles. RPBE has no dispersion term, so can put a state that dispersion binds, as it does a large adsorbed molecule, far too high.", "search": "Paths were searched with the potential PET-MAD (PET-MAD-S 1.6, learned from r²SCAN without spin), with D3(BJ) added. From 60 choices of reacting atoms it relaxed 224 poses with the bonds half made, tried to climb from 32 of them to saddles, and drove the bonds from 20 other starts, and found 42 paths, repeats included. The choices were of these sorts: Si goes to a terminal F of the same Al atom; Si goes to a bridging F of the same Al atom; Si goes to a bridging F that isn't bonded to that Al atom. 5 of the lowest paths were then tried in DFT. The record gives one that runs downhill from the gas if there is one, and otherwise the lowest, preferring those without side reactions. Each saddle has a negative curvature in DFT, and was followed down on both sides. A lower path, or another reaction altogether, may exist. Any barrier between the gas and the path's start wasn't searched for in DFT. Where a path's products lie above its saddle, it was ranked mostly by their energy in the potential. The potential also searched for deeper bound states, from about 30 starts in which the ligand had already passed. By the potential, none was deep enough for its rise to the products to exceed the path's largest.", "zero_point_terms": "They are harmonic, from the vibrations of 14 atoms at and around the reacting bonds, with all the others held. None is given for a value whose free molecule isn't wholly among those atoms.", "warnings": "The optimiser's points go through the program's interface for dynamics, which can warn of a trajectory's energy whenever the search jumps to an unrelated structure. A real change of electronic state at a given structure shows against its single point, and is then listed as a doubt."}, "known_errors": ["This sort missed our check against the temperatures at which chlorosilanes begin to exchange Cl for F on fluoride powders, which tests only an order. Over 14 cases, the path's highest point over the free reagent in r²SCAN+rVV10 put 16 of 22 like pairs (73%) in the measured order, where the mark was 75% and chance gives 50%. No other reagent or sort of surface was tested. Si(CH₃)₄, which doesn't react, lay above SiCl₄ on 5 of the 5 fluorides that have both values, where the mark was 5 of 6. No single step's measured barrier was found.", "A search with twice the effort and another seed led DFT to a highest saddle or a product over 0.1 eV lower in 8 of 28 repeated cases (by up to 1.19 eV), and to another sort of outcome in 3. On bare oxides alone, it found a lower one in 4 of 7. A finer k-mesh changed 14 cases' energies by 0.003 eV on average (0.4% of their mean size), and by at most 0.01.", "Molecules and crystals passed our check of the changes between like cases, against measured or tabulated enthalpies, which include the vibrations that these energies lack. r²SCAN+rVV10's mean errors, with their shares of the enthalpies' mean size, were 0.17 eV (5%) for 19 sublimations of halides, 0.10 eV (9%) for 13 gaseous dimers and adducts, 0.31 eV (33%) for 9 gas reactions that each exchange two to four F for Cl (half of it from InF₃ alone) and 0.33 eV (35%) for 4 reactions that form gaseous acetylacetonates. In the first two groups its values mostly lie above the enthalpies. On r²SCAN+rVV10's structures the four shares were 4, 8, 50 and 52% in HSE06-D3(BJ); 11, 10, 39 and 46% in rev-vdW-DF2; 43, 42, 41 and 53% in RPBE; 4, 5, 35 and 24% in ωB97M-V.", "Energies are electronic ones, extrapolated to no smearing, with no zero-point, thermal or entropy terms and no spin–orbit coupling. They hold for this slab and coverage, and the slab's size wasn't varied for this case."], "doubts": ["An amorphous surface has many unlike sites, and this is one site of one small model."], "reacting_bonds": {"site_and_mechanism": "Si goes to a terminal F of the same Al atom", "bonds_to_form": ["C114–Al17", "Si105–F99"], "bonds_to_break": ["Si105–C114"], "bonds_free_to_break_or_stay": ["F99–Al17"]}, "outcome": "One saddle was found on the path.", "values": [{"quantity": "barrier", "definition": "The energy of the saddle less that of the path's start.", "eV": {"r²SCAN+rVV10": 1.95, "HSE06-D3(BJ)": 2.04, "rev-vdW-DF2": 1.86, "RPBE": 2.07, "ωB97M-V": 1.92}, "agreement": "The slab's 4 methods with dispersion span 0.18 eV, or 9% of r²SCAN+rVV10's value.", "zero_point_term_to_add_eV": {"r²SCAN+rVV10": -0.02}}, {"quantity": "saddle's energy from the gas", "definition": "The energy of the saddle less that of the reactants apart. It's negative where the saddle lies below the gas's level.", "eV": {"r²SCAN+rVV10": 1.25, "HSE06-D3(BJ)": 1.33, "rev-vdW-DF2": 1.3, "RPBE": 2.07, "ωB97M-V": 1.25}, "agreement": "The slab's 4 methods with dispersion agree on the sign, and span 0.08 eV, or 6% of r²SCAN+rVV10's value. RPBE, without dispersion, has the same sign as r²SCAN+rVV10."}, {"quantity": "reverse barrier", "definition": "The energy of the saddle less that of the path's end.", "eV": {"r²SCAN+rVV10": 1.34, "HSE06-D3(BJ)": 1.4, "rev-vdW-DF2": 1.35, "RPBE": 1.34, "ωB97M-V": 1.4}, "agreement": "The slab's 4 methods with dispersion span 0.06 eV, or 4% of r²SCAN+rVV10's value.", "zero_point_term_to_add_eV": {"r²SCAN+rVV10": 0.01}}, {"quantity": "adsorption energy", "definition": "The energy of the path's start less that of the reactants apart. It's negative where the gas binds, before it reacts. Only places near the reacting sites were searched.", "eV": {"r²SCAN+rVV10": -0.7, "HSE06-D3(BJ)": -0.71, "rev-vdW-DF2": -0.56, "RPBE": 0.0, "ωB97M-V": -0.68}, "agreement": "The slab's 4 methods with dispersion agree on the sign, and span 0.15 eV, or 21% of r²SCAN+rVV10's value."}, {"quantity": "reaction energy", "definition": "The energy of the products apart less that of the reactants apart. It's negative where the step releases energy. The surface after was relaxed from this path's end, and may not be in its lowest form.", "eV": {"r²SCAN+rVV10": 0.25, "HSE06-D3(BJ)": 0.24, "rev-vdW-DF2": 0.22, "RPBE": 0.23, "ωB97M-V": 0.21}, "agreement": "The slab's 4 methods with dispersion agree on the sign, and span 0.04 eV, or 16% of r²SCAN+rVV10's value. RPBE, without dispersion, has the same sign as r²SCAN+rVV10."}, {"quantity": "reaction energy before anything leaves", "definition": "The energy of the path's end less that of the reactants apart.", "eV": {"r²SCAN+rVV10": -0.09, "HSE06-D3(BJ)": -0.07, "rev-vdW-DF2": -0.05, "RPBE": 0.74, "ωB97M-V": -0.15}, "agreement": "The slab's 4 methods with dispersion agree on the sign, and span 0.10 eV. RPBE, without dispersion, has the opposite sign to r²SCAN+rVV10."}, {"quantity": "desorption energy of what leaves", "definition": "The energy of the products apart less that of the path's end. It includes the surface's relaxation afterwards, and no barrier to it was searched for.", "eV": {"r²SCAN+rVV10": 0.34, "HSE06-D3(BJ)": 0.31, "rev-vdW-DF2": 0.27, "RPBE": -0.51, "ωB97M-V": 0.37}, "agreement": "The slab's 4 methods with dispersion agree on the sign, and span 0.10 eV, or 29% of r²SCAN+rVV10's value. RPBE, without dispersion, has the opposite sign to r²SCAN+rVV10."}], "rate_constants": {"about": "log₁₀ of rates in s⁻¹ over one saddle at one site, by harmonic transition-state theory. Each takes its method's energies, and r²SCAN+rVV10's quantum vibrations of the atoms that the zero-point terms cover, with those under 50 cm⁻¹ raised to that. The spread is that of the methods with dispersion. It isn't the whole error, since tunnelling, other paths, anharmonic motion and the other atoms' entropy are left out. None is given where a barrier is too low for the theory, or from a molecule that the method binds by under 3kT. They haven't been checked against measurements, and aren't rates of growth or etching.", "tables": [{"of": "From the path's start over the saddle. The molecule can desorb instead, so this doesn't rank gases by how readily they react.", "rates": [{"celsius": 150, "log10_per_second": {"r²SCAN+rVV10": -11.0, "HSE06-D3(BJ)": -12.1, "rev-vdW-DF2": -10.0, "RPBE": null, "ωB97M-V": -10.7}, "spread_in_decades": 2.1}, {"celsius": 250, "log10_per_second": {"r²SCAN+rVV10": -6.6, "HSE06-D3(BJ)": -7.5, "rev-vdW-DF2": -5.8, "RPBE": null, "ωB97M-V": -6.4}, "spread_in_decades": 1.7}, {"celsius": 350, "log10_per_second": {"r²SCAN+rVV10": -3.7, "HSE06-D3(BJ)": -4.4, "rev-vdW-DF2": -3.0, "RPBE": null, "ωB97M-V": -3.4}, "spread_in_decades": 1.4}]}, {"of": "Backwards from the path's end over the saddle. The molecule can desorb instead, so this doesn't rank gases by how readily they react.", "rates": [{"celsius": 150, "log10_per_second": {"r²SCAN+rVV10": -4.5, "HSE06-D3(BJ)": -5.2, "rev-vdW-DF2": -4.7, "RPBE": null, "ωB97M-V": -5.2}, "spread_in_decades": 0.7}, {"celsius": 250, "log10_per_second": {"r²SCAN+rVV10": -1.5, "HSE06-D3(BJ)": -2.0, "rev-vdW-DF2": -1.6, "RPBE": null, "ωB97M-V": -2.0}, "spread_in_decades": 0.5}, {"celsius": 350, "log10_per_second": {"r²SCAN+rVV10": 0.6, "HSE06-D3(BJ)": 0.1, "rev-vdW-DF2": 0.5, "RPBE": null, "ωB97M-V": 0.1}, "spread_in_decades": 0.5}]}]}, "notes": ["The potential also found a route to the products apart with no saddle, whose top it puts at +1.3 eV, so the gas may be able to leave without crossing this one."], "states": {"about": "All of these are r²SCAN+rVV10's, unless a key names another method. An atom's number is its place in the cell, and a bonded neighbour is any atom within about 1.3 times the sum of the covalent radii, which at a saddle can be a mere contact. Energies count from the surface before the step, with any arriving gas far away. An imaginary wavenumber is from DFT's curvature along a direction that the optimiser's model gave, so its size is a lower limit. Stiff vibrations are the harmonic ones above 1300 cm⁻¹, of the atoms around the reacting bonds alone. A slab's gap and edges are those of the whole thin slab at its k-points, surface states and underside included, so they aren't the material's own. Where a molecule has no bound empty level, its LUMO is a state of its box. The dipole is the whole cell's, and is positive where its positive end is on top.", "in_order": [{"state": "the surface before the step", "is": "a minimum", "lengths_Å": {"F99–Al17": 1.64}, "bonded_neighbours_Å": {"Al17": "F99 1.64, F79 1.80, F37 1.80, F102 1.83, F95 1.86", "F99": "Al17 1.64"}, "bader_charges_e": {"Al17": 2.64, "F99": -0.86}, "gap_eV": {"r²SCAN+rVV10": 6.56, "HSE06-D3(BJ)": 7.94}, "band_edges_from_the_vacuum_eV": {"r²SCAN+rVV10": {"highest_filled": -9.36, "lowest_empty": -2.8}, "HSE06-D3(BJ)": {"highest_filled": -10.57, "lowest_empty": -2.63}}, "dipole_e_Å": 0.62}, {"state": "the arriving gas", "is": "a molecule of SiC₄H₁₂", "lengths_Å": {"Si105–C114": 1.87}, "stiff_vibrations_per_cm": [1455, 1456, 3019, 3097, 3097], "bonded_neighbours_Å": {"Si105": "C114 1.87, C118 1.87, C106 1.87, C110 1.87", "C114": "H117 1.09, H115 1.09, H116 1.09, Si105 1.87"}, "bader_charges_e": {"Si105": 2.94, "C114": -0.72}, "homo_lumo_gap_eV": {"r²SCAN+rVV10": 7.08, "HSE06-D3(BJ)": 7.36}}, {"state": "the path's start", "is": "a minimum", "energy_eV": -0.7, "lengths_Å": {"C114–Al17": 6.22, "Si105–F99": 6.07, "Si105–C114": 1.86, "F99–Al17": 1.64}, "stiff_vibrations_per_cm": [1452, 1458, 3010, 3090, 3096], "bonded_neighbours_Å": {"Al17": "F99 1.64, F79 1.80, F37 1.80, F102 1.83, F95 1.86", "F99": "Al17 1.64", "Si105": "C106 1.86, C114 1.86, C110 1.86, C118 1.91", "C114": "H116 1.09, H115 1.09, H117 1.09, Si105 1.86"}, "bader_charges_e": {"Al17": 2.64, "F99": -0.87, "Si105": 2.94, "C114": -0.77, "sum over the atoms from the gas": 0.07}, "gap_eV": {"r²SCAN+rVV10": 5.86, "HSE06-D3(BJ)": 6.69}, "dipole_e_Å": 1.29, "other_bonds_since_the_reactants": "Al19–C118 formed"}, {"state": "the saddle", "is": "a saddle", "energy_eV": 1.25, "lengths_Å": {"C114–Al17": 2.08, "Si105–F99": 1.95, "Si105–C114": 2.32, "F99–Al17": 1.78}, "angles_deg": {"Si105–C114–Al17": 82, "F99–Al17–C114": 84, "C114–Si105–F99": 74, "Al17–F99–Si105": 101}, "imaginary_wavenumber_per_cm": 206, "stiff_vibrations_per_cm": [1448, 1459, 2966, 3081, 3145], "bonded_neighbours_Å": {"Al17": "F99 1.78, F79 1.81, F37 1.82, F102 1.94, F95 1.98, C114 2.08", "F99": "Al17 1.78, Si105 1.95", "Si105": "C110 1.86, C118 1.88, C106 1.89, C114 2.32, F99 1.95", "C114": "H115 1.09, H116 1.09, H117 1.10, Al17 2.08, Si105 2.32"}, "bader_charges_e": {"Al17": 2.62, "F99": -0.91, "Si105": 2.91, "C114": -0.77}, "gap_eV": {"r²SCAN+rVV10": 5.11, "HSE06-D3(BJ)": 5.89}, "dipole_e_Å": 1.44}, {"state": "the path's end", "is": "a minimum", "energy_eV": -0.09, "lengths_Å": {"C114–Al17": 1.95, "Si105–F99": 1.67, "Si105–C114": 3.72, "F99–Al17": 2.06}, "stiff_vibrations_per_cm": [1454, 1461, 3017, 3080, 3104], "bonded_neighbours_Å": {"Al17": "F79 1.82, F37 1.84, F95 2.00, F102 2.01, F99 2.06, C114 1.95", "F99": "Si105 1.67, Al17 2.06", "Si105": "F99 1.67, C110 1.84, C118 1.85, C106 1.85", "C114": "H116 1.09, H117 1.09, H115 1.09, Al17 1.95"}, "bader_charges_e": {"Al17": 2.58, "F99": -0.91, "Si105": 3.04, "C114": -0.68}, "gap_eV": {"r²SCAN+rVV10": 5.1, "HSE06-D3(BJ)": 5.97}, "dipole_e_Å": 1.43}, {"state": "the surface after the step", "is": "a minimum", "lengths_Å": {"C114–Al17": 1.92}, "stiff_vibrations_per_cm": [1451, 1454, 3020, 3085, 3110], "bonded_neighbours_Å": {"Al17": "F79 1.82, F37 1.83, F102 1.87, F95 1.90, C114 1.92", "C114": "H115 1.09, H117 1.09, H116 1.09, Al17 1.92"}, "bader_charges_e": {"Al17": 2.56, "C114": -0.75}, "gap_eV": {"r²SCAN+rVV10": 5.49, "HSE06-D3(BJ)": 6.37}, "band_edges_from_the_vacuum_eV": {"r²SCAN+rVV10": {"highest_filled": -7.87, "lowest_empty": -2.38}, "HSE06-D3(BJ)": {"highest_filled": -8.58, "lowest_empty": -2.21}}, "dipole_e_Å": 0.96}, {"state": "the leaving gas", "is": "a molecule of SiC₃H₉F", "lengths_Å": {"Si105–F99": 1.61}, "bonded_neighbours_Å": {"F99": "Si105 1.61", "Si105": "F99 1.61, C110 1.86, C118 1.86, C106 1.86"}, "bader_charges_e": {"F99": -0.88, "Si105": 3.06}, "homo_lumo_gap_eV": {"r²SCAN+rVV10": 7.31, "HSE06-D3(BJ)": 7.62}}]}, "structures": {"about": "Positions in Å of the reacting groups and the atoms that hold them, with the vacuum along +z. The minima and saddles are r²SCAN+rVV10's. The slab is periodic in its plane, so two bonded atoms may be printed a cell apart.", "the path's start": "Al17 8.89 16.95 15.00; Al19 14.76 16.70 14.25; F37 7.11 16.94 14.74; F79 10.67 17.09 14.82; F95 8.90 18.80 14.83; F99 8.85 16.43 16.56; F102 8.96 15.66 13.70; Si105 3.12 17.23 18.39; C106 1.52 17.33 19.33; H107 0.78 17.92 18.78; H108 1.09 16.34 19.50; H109 1.67 17.80 20.30; C110 4.39 16.19 19.28; H111 4.65 16.65 20.24; H112 4.01 15.19 19.48; H113 5.31 16.10 18.70; C114 3.79 18.92 17.97; H115 3.08 19.51 17.39; H116 4.02 19.48 18.88; H117 4.72 18.84 17.39; C118 2.76 16.39 16.71; H119 2.37 15.38 16.78; H120 2.02 17.06 16.26; H121 3.75 16.39 16.24", "the saddle": "Al17 8.92 16.81 15.16; Al19 14.81 16.70 14.12; F37 7.14 16.89 14.76; F79 10.70 17.01 14.87; F95 8.94 18.76 14.77; F99 9.01 15.18 15.86; F102 8.98 15.81 13.50; Si105 7.79 15.35 17.37; C106 6.50 16.29 18.37; H107 5.88 16.93 17.74; H108 5.84 15.56 18.84; H109 6.92 16.92 19.16; C110 8.92 14.44 18.53; H111 9.42 15.10 19.25; H112 8.32 13.74 19.11; H113 9.69 13.88 18.00; C114 8.77 17.44 17.13; H115 8.04 18.23 17.26; H116 9.04 17.07 18.12; H117 9.73 17.92 16.87; C118 6.68 14.19 16.38; H119 5.94 13.75 17.05; H120 6.14 14.73 15.60; H121 7.24 13.39 15.90", "the path's end": "Al17 8.92 16.87 15.24; Al19 14.81 16.70 14.11; F37 7.15 16.85 14.76; F79 10.70 16.99 14.86; F95 8.96 18.81 14.77; F99 8.97 14.89 15.78; F102 9.00 15.78 13.55; Si105 8.31 13.69 16.74; C106 6.57 14.25 17.01; H107 6.05 14.36 16.06; H108 6.02 13.53 17.62; H109 6.54 15.22 17.52; C110 9.36 13.61 18.26; H111 9.29 14.51 18.87; H112 9.06 12.76 18.88; H113 10.41 13.46 17.97; C114 8.82 17.35 17.12; H115 7.83 17.76 17.36; H116 9.02 16.55 17.84; H117 9.53 18.15 17.34; C118 8.42 12.15 15.73; H119 7.88 11.33 16.23; H120 7.97 12.29 14.75; H121 9.46 11.83 15.59"}, "run_times": ["search for a molecule's low forms with the learned potential OrbMol-v2, 2 runs (14 to 17 atoms): 22 to 34 s each on 8 vCPUs (AMD EPYC).", "search for the step's paths with the learned potential PET-MAD and D3(BJ) (121 atoms): 5,878 s on 16 vCPUs (Intel Xeon).", "r²SCAN+rVV10 relaxation, with the learned potential PET-MAD choosing the steps, 7 runs (104 to 121 atoms): 37 to 143 s each on 16 vCPUs (AMD EPYC, Intel Xeon).", "r²SCAN+rVV10 single point, with a search for lower electronic states, 10 runs (104 to 121 atoms): 44 to 185 s each on 16 vCPUs (AMD EPYC, AMD EPYC 9755, Intel Xeon).", "r²SCAN+rVV10 relaxation of a molecule in the DFT code, with the learned potential PET-MAD choosing the steps, 3 runs (14 to 17 atoms): 24 to 98 s each on 8 vCPUs (AMD EPYC, Intel Xeon).", "r²SCAN+rVV10 single point of a molecule in the DFT code, with a search for lower electronic states, 5 runs (14 to 17 atoms): 28 to 100 s each on 8 vCPUs (AMD EPYC, Intel Xeon).", "r²SCAN+rVV10 search for saddles and their ends in the DFT code, with the learned potential PET-MAD choosing the steps (121 atoms): 1,325 s on 16 vCPUs (Intel Xeon).", "rev-vdW-DF2 single point of a molecule in the DFT code, with a search for lower electronic states, 4 runs (14 to 17 atoms): 20 to 80 s each on 8 vCPUs (AMD EPYC, Intel Xeon).", "RPBE single point of a molecule in the DFT code, with a search for lower electronic states, 4 runs (14 to 17 atoms): 11 to 24 s each on 8 vCPUs (AMD EPYC, Intel Xeon).", "HSE06-D3(BJ) single point of a molecule in the DFT code, with a search for lower electronic states, 3 runs (14 to 17 atoms): 30 to 77 s each on 8 vCPUs (AMD EPYC, Intel Xeon).", "ωB97M-V single point of a molecule in the DFT code, with a search for lower electronic states, 2 runs (14 to 17 atoms): 81 to 200 s each on 8 vCPUs (AMD EPYC, Intel Xeon).", "rev-vdW-DF2 single point, with a search for lower electronic states, 3 runs (104 to 107 atoms): 31 to 259 s each on 16 vCPUs (AMD EPYC, Intel Xeon).", "RPBE single point, with a search for lower electronic states, 3 runs (104 to 107 atoms): 21 to 102 s each on 16 vCPUs (AMD EPYC, Intel Xeon).", "HSE06-D3(BJ) single point, with a search for lower electronic states, 2 runs (104 to 107 atoms): 155 to 407 s each on 16 vCPUs (AMD EPYC, AMD EPYC 9755).", "ωB97M-V single point, with a search for lower electronic states, 2 runs (104 to 107 atoms): 1,062 to 1,218 s each on 16 vCPUs (AMD EPYC 9755, Intel Xeon).", "rev-vdW-DF2 single points on 4 structures in the DFT code, with a search for lower electronic states (121 atoms): 243 s on 16 vCPUs (AMD EPYC).", "RPBE single points on 4 structures in the DFT code, with a search for lower electronic states (121 atoms): 205 s on 16 vCPUs (Intel Xeon).", "HSE06-D3(BJ) single points on 4 structures in the DFT code, with a search for lower electronic states (121 atoms): 2,344 s on 16 vCPUs (Intel Xeon).", "ωB97M-V single points on 4 structures in the DFT code, with a search for lower electronic states (121 atoms): 2,534 s on 16 vCPUs (Intel Xeon).", "r²SCAN+rVV10 force constants by finite differences in the DFT code, 5 runs (104 to 121 atoms): 636 to 1,674 s each on 16 vCPUs (AMD EPYC, Intel Xeon).", "r²SCAN+rVV10 force constants by finite differences in the DFT code, 2 runs (14 to 17 atoms): 197 to 341 s each on 8 vCPUs (AMD EPYC, Intel Xeon).", "search for bound states with the learned potential PET-MAD and D3(BJ) (121 atoms): 318 s on 16 vCPUs (AMD EPYC).", "HSE06-D3(BJ) single point, with a search for lower electronic states (104 atoms): 11 s on one H200.", "ωB97M-V single point, with a search for lower electronic states (104 atoms): 33 s on one H200.", "search for low forms with the learned potential PET-MAD and D3(BJ) (107 atoms): 778 s on 16 vCPUs (Intel Xeon).", "r²SCAN+rVV10 relaxation of a molecule in the DFT code, with the learned potential OrbMol-v2 choosing the steps, 2 runs (14 to 17 atoms): 19 to 21 s each on 16 vCPUs (AMD EPYC).", "HSE06-D3(BJ) single point of a molecule in the DFT code, with a search for lower electronic states (17 atoms): 10 s on one H200.", "ωB97M-V single point of a molecule in the DFT code, with a search for lower electronic states, 2 runs (14 to 17 atoms): 18 s each on one H200.", "a run of the DFT code that needed more memory (14 atoms): 55 s on 8 vCPUs (AMD EPYC)."]}